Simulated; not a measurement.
{"formula": "Ac2SeS2", "space_group": "P-3m1", "property": "effective masses", "method": {"name": "r²SCAN+rVV10 without spin–orbit coupling or phonons, as the bare bands' conductivity masses, averaged over each edge's carriers at 300 K", "program": "The DFT code and BoltzTraP2 26.3.1", "known_error": "In our tests against HSE06 with spin–orbit coupling, r²SCAN's mean masses were 8% off for the electrons of 12 semiconductors and 13% off for the holes of nine, which were mostly too light."}, "notes": ["A carrier's mass is the harmonic mean over directions.", "The distance to the next band is the least at one k-point, among the states within 0.1 eV of the edge.", "Spin–orbit coupling on its heavy atoms can change the masses markedly.", "The remaining notes are on the crystal's structure and ground state.", "The gap in r²SCAN+rVV10 is typically 20 to 30% too narrow, by our tests."], "caution": "The crystal's structure or ground state is in some doubt; see the notes after the results.", "structure": {"cell": {"a": 4.839, "c": 7.533}, "sites": [["Ac", "2d", "1/3", "2/3", 0.2482], ["Se", "1a", 0, 0, 0], ["S", "2d", "1/3", "2/3", 0.6445]], "relaxed_in": "r²SCAN+rVV10", "starting_structure": "a calculated one from the Alexandria database"}, "values": {"electron_mass_mₑ": 0.55, "electron_masses_by_direction_mₑ": {"in the ab plane": 0.69, "along c": 0.4}, "electron_density_of_states_mass_mₑ": 1.2, "effective_density_of_conduction_states_at_300_K_per_cm3": 3.3e+19, "conduction_bottom_at": "M", "distance_to_the_next_conduction_band_eV": 1.02, "hole_mass_mₑ": 0.7, "hole_masses_by_direction_mₑ": {"in the ab plane": 0.95, "along c": 0.46}, "hole_density_of_states_mass_mₑ": 0.68, "effective_density_of_valence_states_at_300_K_per_cm3": 1.4e+19, "valence_top_at": "Γ", "distance_to_the_next_valence_band_eV": 0.41}, "ground_state": {"method": "r²SCAN+rVV10", "program": "dft", "energy_above_hull_meV_per_atom": 23, "magnetic_order": "none"}, "notes_on_the_results": {"notes": ["The remaining notes are on the crystal's structure and ground state.", "The crystal lies 23 meV per atom above another structure of this formula, one from our own calculations in space group Pnma."]}, "run_times": {"this_property": ["r²SCAN+rVV10 single point with band energies, 2 runs (5 atoms, 75 k-points): 13 s (bands at 53 k-points) and 20 s (bands at 54 k-points) on 4 vCPUs (Intel Xeon).", "r²SCAN+rVV10 single point with band energies, 4 runs (5 atoms, 75 k-points): from 9 s (bands at 320 k-points) to 11 s (bands at 263 k-points) on 16 vCPUs, summing to 40 s.", "BoltzTraP2, band interpolation and Boltzmann transport (5 atoms, 5 bands, 607 irreducible k-points): 25 s on 4 vCPUs (AMD EPYC).", "Together these used 15 vCPU-minutes."]}}